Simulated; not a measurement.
{"formula": "TlCuZrSe3", "space_group": "Cmcm", "property": "orbital make-up of the electronic states", "method": {"name": "r²SCAN, with Löwdin's projections of the states", "program": "our DFT code", "known_error": "In our tests on 61 crystals, our DFT code and VASP agreed within 0.05 eV on a centre and 1 point on a share nine times in ten, but another choice of orbitals often changes a share by 10 to 60% of itself, and typically moves a centre by 0.1 eV, or by 0.3 for an early metal's d and 0.7 for a metal's p."}, "notes": ["Our DFT code projects the states on free atoms' orbitals, made orthogonal by Löwdin's method, and our own script averages over energy, so counts and shares are approximate.", "A shell's centre is the mean energy of the middle 80% of its filled states, over all its element's atoms, and its marks are the means around their 10% and 90% points. Its count includes its share of the bonds, so a formally empty shell has one too.", "Energies are from the valence-band top, and states are counted down to −12 eV, or −17 for Tl 6s, Tl 6p, Zr 4d and Se 4p. A shell may have gaps between its marks, so its centre is a mean and needn't be a level. Weight in a distant band can pull a mark far out, and the centre too.", "The shares of the highest filled and the lowest empty state are means over any states that are degenerate with them. Those within 0.3 eV can differ, since a flatter band nearby can outweigh that state.", "The rest of the states lies in shells that aren't named, such as most elements' outer s, or in no orbital, as between the atoms. Most metals' empty p shells aren't projected on, so their neighbours' counts and shares take in part of that weight.", "These states are calculated without spin–orbit coupling, which would split Se 4p and Tl 6p.", "The remaining notes are on the crystal's structure and ground state.", "r²SCAN puts Cu's and Ag's filled d levels too high, so such a compound's gap is typically 0.6 to 1.1 eV too narrow, and can close."], "values": {"filled_shells": {"Tl 6s": {"electrons_per_atom": 1.9, "centre_eV": -5.13, "lower_mark_eV": -6.6, "upper_mark_eV": -2.3}, "Tl 6p": {"electrons_per_atom": 0.9, "centre_eV": null, "lower_mark_eV": null, "upper_mark_eV": -1.5}, "Cu 3d": {"electrons_per_atom": 9.7, "centre_eV": -2.51, "lower_mark_eV": -3.8, "upper_mark_eV": -1.1}, "Zr 4d": {"electrons_per_atom": 2.7, "centre_eV": null, "lower_mark_eV": null, "upper_mark_eV": -1.3}, "Se 4p": {"electrons_per_atom": 4.6, "centre_eV": -3.19, "lower_mark_eV": -5.3, "upper_mark_eV": -1.0}}, "shares_within_0.3_eV_of_the_valence_band_top_percent": {"Se 4p": 61, "Cu 3d": 30, "Zr 4d": 6, "Tl 6p": 1, "the rest": 2}, "shares_within_0.3_eV_of_the_conduction_band_bottom_percent": {"Zr 4d": 77, "Se 4p": 13, "Tl 6p": 2, "Cu 3d": 2, "the rest": 6}, "shares_of_the_highest_filled_state_percent": {"Se 4p": 70, "Cu 3d": 29, "the rest": 1}, "shares_of_the_lowest_empty_state_percent": {"Zr 4d": 83, "Se 4p": 7, "Tl 6p": 5, "Cu 3d": 1, "the rest": 4}}, "structure": {"cell": {"a": 3.872, "b": 14.686, "c": 10.185}, "sites": [["Tl", "4c", 0, 0.2509, 0.25], ["Cu", "4c", 0, 0.5356, 0.25], ["Zr", "4a", 0, 0, 0], ["Se", "4c", 0, 0.9341, 0.25], ["Se", "8f", 0, 0.3749, 0.552]], "relaxed_in": "r²SCAN", "starting_structure": "a calculated one from the Materials Project"}, "ground_state": {"method": "r²SCAN", "program": "our DFT code", "energy_above_hull_meV_per_atom": 0, "magnetic_order": "none"}, "notes_on_the_results": {"notes": ["Part of Tl 6p lies far down, among the s bands, which pull its lower mark down to −13.4 eV, and can pull its centre too, which comes out at −5.55 eV, so neither is given as a value.", "Part of Zr 4d lies far down, among the s bands, which pull its lower mark down to −9.3 eV, and can pull its centre too, which comes out at −3.44 eV, so neither is given as a value."]}, "run_times": {"this_property": ["Our DFT code, r²SCAN single point with density of states (12 atoms, 192 k-points, 1,350-point k-mesh for the density of states): 42 s on 16 vCPUs (AMD EPYC)."]}}